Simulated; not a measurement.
{"formula": "Ca2NbVO6", "space_group": "P2_1/c", "property": "infrared spectrum", "method": {"name": "r²SCAN+U (U = 1 eV on V), from the harmonic vibrations at Γ and the Born charges, with those charges from Berry phases, and with the electronic permittivity in HSE06", "program": "dft", "known_error": "In our tests of r²SCAN on 200 measured infrared and Raman lines of 41 crystals, half of the frequencies were within 1.6% and nine in ten within 7%, soft ones worst, but no intensity was compared with a measurement; none of those tests was on a magnet."}, "notes": ["In our tests HSE06's electronic permittivity was 5% below the measured one in MnO, and 7 to 25% below PBEsol+U's in four oxides.", "By symmetry, the optical modes are 12Ag + 12Bg, seen in Raman spectra alone; and 17Au + 16Bu, seen in infrared spectra alone.", "Only a few kinds of bond are examined in naming a mode's motion, so it may also stretch others.", "The magnetic order has less symmetry than the atoms, and the modes are averaged over its domains, so any splitting that it causes is left out.", "The lines are at their harmonic, transverse frequencies. Stability away from Γ wasn't calculated. Intensities are areas, averaged over directions and for a mole of the formula as it's written. A relative one has the largest as 100, and is null where symmetry forbids the line. Brackets give the direction of the field that is absorbed. Only the main shares of the kinetic energy are given.", "The remaining notes are on the crystal's structure and ground state.", "In our tests on oxides, the gap in r²SCAN with a U missed measured ones by 0.5 eV on average, and was about as often too wide as too narrow.", "r²SCAN+U can choose the wrong magnetic order, or give one to a crystal that really has none."], "values": {"infrared_active_lines": 33, "strongest_line_cm-1": 264, "its_intensity_km_per_mol": 2189, "total_intensity_km_per_mol": 13877, "highest_polar_longitudinal_frequency_cm-1": 784, "lines": [{"frequency_cm-1": 112, "symmetry": "Au (∥ b)", "relative_intensity": 0, "raman_active": false, "kinetic_energy": "Nb 45%, Ca 25%, O 21%"}, {"frequency_cm-1": 130, "symmetry": "Bu (⊥ b)", "relative_intensity": 2, "raman_active": false, "kinetic_energy": "Nb 55%, Ca 24%"}, {"frequency_cm-1": 146, "symmetry": "Au (∥ b)", "relative_intensity": 1, "raman_active": false, "kinetic_energy": "Ca 74%"}, {"frequency_cm-1": 154, "symmetry": "Ag", "relative_intensity": null, "raman_active": true, "kinetic_energy": "O 76%, Ca 24%"}, {"frequency_cm-1": 165, "symmetry": "Bu (⊥ b)", "relative_intensity": 12, "raman_active": false, "kinetic_energy": "Ca 49%, O 31%, V 20%"}, {"frequency_cm-1": 169, "symmetry": "Au (∥ b)", "relative_intensity": 0, "raman_active": false, "kinetic_energy": "Nb 41%, V 28%, Ca 22%"}, {"frequency_cm-1": 172, "symmetry": "Ag", "relative_intensity": null, "raman_active": true, "kinetic_energy": "Ca 92%"}, {"frequency_cm-1": 179, "symmetry": "Bg", "relative_intensity": null, "raman_active": true, "kinetic_energy": "Ca 86%"}, {"frequency_cm-1": 184, "symmetry": "Bu (⊥ b)", "relative_intensity": 18, "raman_active": false, "kinetic_energy": "Ca 57%, V 19%"}, {"frequency_cm-1": 185, "symmetry": "Au (∥ b)", "relative_intensity": 1, "raman_active": false, "kinetic_energy": "Ca 36%, V 27%, Nb 26%"}, {"frequency_cm-1": 191, "symmetry": "Ag", "relative_intensity": null, "raman_active": true, "kinetic_energy": "Ca 90%"}, {"frequency_cm-1": 196, "symmetry": "Bg", "relative_intensity": null, "raman_active": true, "kinetic_energy": "O 90%"}, {"frequency_cm-1": 207, "symmetry": "Bg", "relative_intensity": null, "raman_active": true, "kinetic_energy": "O 92%"}, {"frequency_cm-1": 209, "symmetry": "Bu (⊥ b)", "relative_intensity": 15, "raman_active": false, "kinetic_energy": "Ca 58%, O 28%"}, {"frequency_cm-1": 220, "symmetry": "Bg", "relative_intensity": null, "raman_active": true, "kinetic_energy": "Ca 86%"}, {"frequency_cm-1": 222, "symmetry": "Au (∥ b)", "relative_intensity": 26, "raman_active": false, "kinetic_energy": "Ca 61%, O 26%"}, {"frequency_cm-1": 239, "symmetry": "Bg", "relative_intensity": null, "raman_active": true, "kinetic_energy": "Ca 87%"}, {"frequency_cm-1": 244, "symmetry": "Au (∥ b)", "relative_intensity": 13, "raman_active": false, "kinetic_energy": "O 41%, V 28%, Nb 20%"}, {"frequency_cm-1": 252, "symmetry": "Ag", "relative_intensity": null, "raman_active": true, "kinetic_energy": "Ca 76%, O 24%"}, {"frequency_cm-1": 264, "symmetry": "Bu (⊥ b)", "relative_intensity": 100, "raman_active": false, "kinetic_energy": "O 50%, Nb 29%, V 20%"}, {"frequency_cm-1": 273, "symmetry": "Au (∥ b)", "relative_intensity": 8, "raman_active": false, "kinetic_energy": "O 80%"}, {"frequency_cm-1": 276, "symmetry": "Bu (⊥ b)", "relative_intensity": 60, "raman_active": false, "kinetic_energy": "O 46%, Nb 33%"}, {"frequency_cm-1": 279, "symmetry": "Au (∥ b)", "relative_intensity": 20, "raman_active": false, "kinetic_energy": "O 84%"}, {"frequency_cm-1": 285, "symmetry": "Ag", "relative_intensity": null, "raman_active": true, "kinetic_energy": "O 95%"}, {"frequency_cm-1": 290, "symmetry": "Bu (⊥ b)", "relative_intensity": 9, "raman_active": false, "kinetic_energy": "O 67%"}, {"frequency_cm-1": 306, "symmetry": "Au (∥ b)", "relative_intensity": 6, "raman_active": false, "kinetic_energy": "O 63%, V 29%"}, {"frequency_cm-1": 318, "symmetry": "Bu (⊥ b)", "relative_intensity": 4, "raman_active": false, "kinetic_energy": "O 67%"}, {"frequency_cm-1": 322, "symmetry": "Ag", "relative_intensity": null, "raman_active": true, "kinetic_energy": "O 90%"}, {"frequency_cm-1": 330, "symmetry": "Au (∥ b)", "relative_intensity": 27, "raman_active": false, "kinetic_energy": "O 51%, Nb 22%"}, {"frequency_cm-1": 335, "symmetry": "Bg", "relative_intensity": null, "raman_active": true, "kinetic_energy": "O 84%, Ca 16%"}, {"frequency_cm-1": 338, "symmetry": "Bu (⊥ b)", "relative_intensity": 4, "raman_active": false, "kinetic_energy": "O 60%, V 18%"}, {"frequency_cm-1": 340, "symmetry": "Au (∥ b)", "relative_intensity": 29, "raman_active": false, "kinetic_energy": "O 47%, Nb 35%"}, {"frequency_cm-1": 354, "symmetry": "Ag", "relative_intensity": null, "raman_active": true, "kinetic_energy": "O 97%"}, {"frequency_cm-1": 363, "symmetry": "Bu (⊥ b)", "relative_intensity": 23, "raman_active": false, "kinetic_energy": "V 56%, Nb 25%, O 18%"}, {"frequency_cm-1": 370, "symmetry": "Au (∥ b)", "relative_intensity": 10, "raman_active": false, "kinetic_energy": "V 57%, O 29%", "motion": "stretches V–O"}, {"frequency_cm-1": 375, "symmetry": "Bg", "relative_intensity": null, "raman_active": true, "kinetic_energy": "O 96%"}, {"frequency_cm-1": 375, "symmetry": "Bu (⊥ b)", "relative_intensity": 9, "raman_active": false, "kinetic_energy": "O 77%, V 18%"}, {"frequency_cm-1": 385, "symmetry": "Bu (⊥ b)", "relative_intensity": 42, "raman_active": false, "kinetic_energy": "V 40%, O 34%, Nb 22%"}, {"frequency_cm-1": 441, "symmetry": "Au (∥ b)", "relative_intensity": 3, "raman_active": false, "kinetic_energy": "O 51%, V 26%, Nb 17%"}, {"frequency_cm-1": 441, "symmetry": "Ag", "relative_intensity": null, "raman_active": true, "kinetic_energy": "O 100%"}, {"frequency_cm-1": 442, "symmetry": "Bg", "relative_intensity": null, "raman_active": true, "kinetic_energy": "O 99%"}, {"frequency_cm-1": 446, "symmetry": "Bu (⊥ b)", "relative_intensity": 0, "raman_active": false, "kinetic_energy": "O 50%, V 25%, Nb 16%"}, {"frequency_cm-1": 451, "symmetry": "Ag", "relative_intensity": null, "raman_active": true, "kinetic_energy": "O 100%"}, {"frequency_cm-1": 475, "symmetry": "Bg", "relative_intensity": null, "raman_active": true, "kinetic_energy": "O 99%"}, {"frequency_cm-1": 494, "symmetry": "Au (∥ b)", "relative_intensity": 2, "raman_active": false, "kinetic_energy": "O 83%", "motion": "stretches V–O"}, {"frequency_cm-1": 519, "symmetry": "Bu (⊥ b)", "relative_intensity": 9, "raman_active": false, "kinetic_energy": "O 93%", "motion": "stretches Nb–O and V–O"}, {"frequency_cm-1": 523, "symmetry": "Au (∥ b)", "relative_intensity": 21, "raman_active": false, "kinetic_energy": "O 91%", "motion": "stretches Nb–O and V–O"}, {"frequency_cm-1": 528, "symmetry": "Au (∥ b)", "relative_intensity": 0, "raman_active": false, "kinetic_energy": "O 84%", "motion": "stretches Nb–O"}, {"frequency_cm-1": 544, "symmetry": "Bu (⊥ b)", "relative_intensity": 66, "raman_active": false, "kinetic_energy": "O 98%", "motion": "stretches Nb–O and V–O"}, {"frequency_cm-1": 558, "symmetry": "Ag", "relative_intensity": null, "raman_active": true, "kinetic_energy": "O 100%", "motion": "stretches Nb–O and V–O"}, {"frequency_cm-1": 561, "symmetry": "Bu (⊥ b)", "relative_intensity": 46, "raman_active": false, "kinetic_energy": "O 96%", "motion": "stretches Nb–O and V–O"}, {"frequency_cm-1": 563, "symmetry": "Au (∥ b)", "relative_intensity": 46, "raman_active": false, "kinetic_energy": "O 90%", "motion": "stretches Nb–O"}, {"frequency_cm-1": 583, "symmetry": "Bg", "relative_intensity": null, "raman_active": true, "kinetic_energy": "O 100%", "motion": "stretches Nb–O and V–O"}, {"frequency_cm-1": 598, "symmetry": "Ag", "relative_intensity": null, "raman_active": true, "kinetic_energy": "O 100%", "motion": "stretches Nb–O and V–O"}, {"frequency_cm-1": 721, "symmetry": "Bg", "relative_intensity": null, "raman_active": true, "kinetic_energy": "O 99%", "motion": "stretches Nb–O and V–O"}, {"frequency_cm-1": 767, "symmetry": "Bg", "relative_intensity": null, "raman_active": true, "kinetic_energy": "O 99%", "motion": "stretches Nb–O and V–O"}, {"frequency_cm-1": 785, "symmetry": "Ag", "relative_intensity": null, "raman_active": true, "kinetic_energy": "O 100%", "motion": "stretches Nb–O and V–O"}]}, "structure": {"cell": {"a": 5.44, "b": 5.563, "c": 9.417, "beta": 125.25}, "sites": [["Ca", "4e", 0.2631, 0.048, 0.751], ["Nb", "2a", 0, 0, 0], ["V", "2d", 0.5, 0, 0.5], ["O", "4e", 0.1634, 0.0255, 0.2507], ["O", "4e", 0.2477, 0.7129, 0.0479], ["O", "4e", 0.3393, 0.2073, 0.0446]], "relaxed_in": "r²SCAN+U (U = 1 eV on V)", "starting_structure": "a calculated one from the Alexandria database"}, "ground_state": {"method": "r²SCAN+U", "program": "dft", "energy_above_hull_meV_per_atom": 0, "magnetic_order": "antiferromagnetic"}, "notes_on_the_results": {"notes": ["The Born charges, as means over directions and each element's atoms, are 2.47 for Ca, 7.37 for Nb, 4.05 for V and −2.73 for O. A line's dipole needn't follow from the mean Born charges, since their principal values run from 3.00 to 4.62 for V and from −4.83 to −1.66 for O."]}, "run_times": {"this_property": ["r²SCAN+U finite-difference Γ-point phonons with their ground state (40 atoms, 48 k-points, spin-polarised): 97 min on 16 vCPUs (Intel Xeon).", "r²SCAN+U single point with Berry-phase polarisation, 61 runs (40 atoms, 5×5×5 k-mesh, spin-polarised): 30 s to 11 min each on 16 vCPUs, summing to 5.5 h.", "HSE06 single point (40 atoms, 16 k-points, spin-polarised): 96 min on 16 vCPUs (AMD EPYC).", "HSE06 DFPT permittivity and Born charges with their ground state (40 atoms, 16 k-points, further k-points of its own for the field's response, spin-polarised): 37 min on 32 vCPUs (Intel Xeon).", "Together these used 159 vCPU-hours."]}}